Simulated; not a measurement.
{"formula": "FePd2F8", "space_group": "C2/m", "property": "band gap", "method": {"name": "HSE06, without phonons or spin–orbit coupling", "program": "dft", "known_error": "In our tests HSE06 left no gap in two magnets that are measured to have one of about 1 eV or more."}, "notes": ["The calculation keeps the crystal's symmetry, so it could miss a gap that needs orbitals or charges to order, or atoms to pair.", "Spin–orbit coupling, which is left out, can open a gap in a partly filled 4d or 5d shell.", "The remaining notes are on the crystal's structure and ground state.", "r²SCAN+U can choose the wrong magnetic order, or give one to a crystal that really has none."], "caution": "The crystal's structure or ground state is in some doubt; see the notes after the results.", "values": {"band_gap_eV": 0.0, "sizes_of_the_largest_moments_within_atomic_spheres_μB": {"Fe": 4.11, "Pd": 0.3, "F": 0.1}}, "structure": {"cell": {"a": 8.863, "b": 6.612, "c": 4.849, "beta": 97.93}, "sites": [["Fe", "2a", 0, 0, 0], ["Pd", "4i", 0.3753, 0, 0.7502], ["F", "4i", 0.1517, 0, 0.7524], ["F", "4i", 0.4067, 0, 0.2598], ["F", "8j", 0.1188, 0.2008, 0.2328]], "relaxed_in": "r²SCAN+U (U = 2.5 eV on Fe)", "starting_structure": "a calculated one from the Alexandria database"}, "ground_state": {"method": "r²SCAN+U", "program": "dft", "energy_above_hull_meV_per_atom": 82, "band_gap_eV": 0.0, "magnetic_order": "antiferromagnetic"}, "notes_on_the_results": {"notes": ["The remaining notes are on the crystal's structure and ground state.", "The crystal comes out as a metal with its U, which suits insulators: a U favours moments, and an order of charges or orbitals that would open a gap can be missed."]}, "run_times": {"this_property": ["HSE06 single point with band energies, 2 runs (22 atoms, 60 k-points, bands at 10 k-points, spin-polarised): 5.2 to 9.7 min each on 32 vCPUs (AMD EPYC).", "PBEsol+U single point, 2 runs (22 atoms, 12 k-points, spin-polarised): 28 to 33 s each on 4 vCPUs (Intel Xeon).", "PBEsol+U single point (22 atoms, 12 k-points, spin-polarised): 37 s on 16 vCPUs (Intel Xeon).", "PBEsol+U search for the lowest filling of the orbitals (22 atoms, 12 k-points, spin-polarised, light settings): 56 s on 4 vCPUs (Intel Xeon).", "Together these used 8.2 vCPU-hours."]}}